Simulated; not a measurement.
{"formula": "Sc4AuSnN2", "space_group": "P-6m2", "property": "orbital make-up of the electronic states", "method": {"name": "r²SCAN, with Löwdin's projections of the states", "program": "our DFT code", "known_error": "In our tests on 61 crystals, our DFT code and VASP agreed within 0.05 eV on a centre and 1 point on a share nine times in ten, but another choice of orbitals often changes a share by 10 to 60% of itself, and typically moves a centre by 0.1 eV, or by 0.3 for an early metal's d and 0.7 for a metal's p."}, "notes": ["Our DFT code projects the states on free atoms' orbitals, made orthogonal by Löwdin's method, and our own script averages over energy, so counts and shares are approximate.", "A shell's centre is the mean energy of the middle 80% of its filled states, over all its element's atoms, and its marks are the means around their 10% and 90% points. Its count includes its share of the bonds, so a formally empty shell has one too.", "What a shell has below the lowest energy that is counted, as in the 2s bands of N, O and F, is left out, so its count can be short.", "Energies are from the Fermi level, and states are counted down to −12 eV, or −17 for Sn 5s. A shell may have gaps between its marks, so its centre is a mean and needn't be a level. Weight in a distant band can pull a mark far out, and the centre too.", "Densities of states are of both spins, and are converged to about 5%, except beside narrow peaks and in dips. Those at the Fermi level are averaged over about 0.1 eV, so beside a steep edge they take in its tail.", "The rest of the states lies in shells that aren't named, such as most elements' outer s, or in no orbital, as between the atoms. Most metals' empty p shells aren't projected on, so their neighbours' counts and shares take in part of that weight.", "The d shell of Sc is wide enough to take in part of the neighbours' states, so its weight in the filled states and at the Fermi level can be too high.", "These states are calculated without spin–orbit coupling, which would split Au 5d and Sn 5p."], "structure": {"cell": {"a": 3.276, "c": 14.092}, "sites": [["Sc", "2g", 0, 0, 0.327], ["Sc", "2h", "1/3", "2/3", 0.1541], ["Au", "1a", 0, 0, 0], ["Sn", "1d", "1/3", "2/3", 0.5], ["N", "2i", "2/3", "1/3", 0.2471]], "relaxed_in": "r²SCAN", "starting_structure": "a calculated one from the Open Quantum Materials Database"}, "values": {"filled_shells": {"Sc 3d": {"electrons_per_atom": 1.7, "centre_eV": -2.72, "lower_mark_eV": -5.4, "upper_mark_eV": -0.3}, "Au 5d": {"electrons_per_atom": 9.6, "centre_eV": -4.91, "lower_mark_eV": -5.7, "upper_mark_eV": -3.7}, "Sn 5s": {"electrons_per_atom": 1.5, "centre_eV": -7.47, "lower_mark_eV": -10.1, "upper_mark_eV": -3.3}, "Sn 5p": {"electrons_per_atom": 2.9, "centre_eV": -2.95, "lower_mark_eV": -7.2, "upper_mark_eV": -1.2}, "N 2p": {"electrons_per_atom": 4.2, "centre_eV": -4.19, "lower_mark_eV": -5.3, "upper_mark_eV": -3.5}}, "states_at_the_fermi_level_per_eV_per_atom": 0.36, "mean_states_per_eV_per_atom_in_ranges_from_the_fermi_level": {"−1.5 to 0 eV": 0.32, "−0.3 to 0 eV": 0.39, "0 to 0.3 eV": 0.39, "0 to 1.5 eV": 0.47}, "shares_at_the_fermi_level_percent": {"Sc 3d": 72, "Sn 5p": 7, "Au 5d": 3, "N 2p": 2, "Sn 5s": 1, "the rest": 15}, "states_at_the_fermi_level_per_eV_per_atom_of_its_element": {"Sc 3d": 0.52, "Au 5d": 0.09, "Sn 5s": 0.02, "Sn 5p": 0.21, "N 2p": 0.031}}, "ground_state": {"method": "r²SCAN", "program": "our DFT code", "energy_above_hull_meV_per_atom": 123, "magnetic_order": "none"}, "notes_on_the_results": {"notes": ["Within 1.5 eV of the Fermi level the density of states, per eV and atom and averaged over about 0.1 eV, is highest (0.80) at −0.60 eV. It stays above half of that from −0.78 to −0.43 eV. Within 1.5 eV of the Fermi level it is lowest (0.075) at −1.15 eV."]}, "run_times": {"this_property": ["Our DFT code, r²SCAN single point with density of states (8 atoms, 432 k-points, 2,645-point k-mesh for the density of states): 78 s on 4 vCPUs (Intel Xeon)."]}}